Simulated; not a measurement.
{"material": "amorphous Sb₃₄Ge₃₂Te₃₄", "nominal_atomic_percent": {"Ge": 32.0, "Sb": 34.0, "Te": 34.0}, "how_its_cells_were_made": "A learned potential (a NEP) cooled 6 melts of about 100 atoms (starting temperature 1200 K) at 0.7 K/ps, under 0.3 GPa, and another, PET-MAD, annealed them. VASP, in r²SCAN+rVV10 without spin, then relaxed each glass's atoms and volume at 0 K. The melts were cooled under a load, which was chosen to bring six trial glasses near their measured densities. So fast a quench leaves more disorder than a real glass has, and the composition may really crystallise or unmix.", "cell": "Number 3 of 6. One cell's values scatter about the glass's.", "atoms_in_the_cell": {"Ge": 32, "Sb": 34, "Te": 34}, "structure": {"method": "A learned potential's quench, last relaxed in r²SCAN+rVV10 by our DFT code.", "cubic_cell_side_angstrom": 14.594, "positions_angstrom": {"Ge": [[3.61, 0.01, 0.69], [5.31, 5.08, 4.28], [2.03, 2.03, 0.53], [12.5, 8.42, 14.38], [10.67, 7.07, 13.01], [6.3, 14.17, 11.98], [13.78, 0.34, 2.0], [12.38, 6.49, 11.18], [1.05, 10.17, 3.94], [13.41, 12.54, 2.17], [3.36, 11.25, 10.59], [8.81, 5.93, 11.15], [13.25, 9.85, 4.47], [0.36, 1.48, 9.0], [12.81, 10.72, 13.6], [0.93, 11.25, 1.7], [8.35, 8.49, 5.74], [5.92, 10.45, 3.69], [6.06, 8.93, 12.94], [8.89, 12.74, 6.15], [10.81, 3.21, 9.16], [2.56, 13.07, 2.36], [9.63, 1.34, 1.54], [11.96, 2.05, 1.85], [14.2, 6.62, 2.83], [4.77, 5.66, 7.81], [1.95, 13.76, 6.49], [5.97, 7.64, 8.87], [0.76, 9.2, 12.01], [6.58, 6.5, 2.68], [13.39, 8.71, 10.53], [6.07, 8.8, 1.8]], "Sb": [[12.99, 1.4, 5.52], [6.99, 12.81, 1.04], [6.02, 0.91, 1.44], [12.1, 14.36, 11.89], [0.98, 5.27, 9.45], [8.12, 2.87, 3.18], [1.38, 7.54, 7.61], [4.34, 12.56, 4.35], [3.56, 3.98, 9.47], [2.78, 2.22, 7.31], [14.14, 9.67, 8.17], [3.29, 6.28, 5.57], [12.03, 8.57, 6.5], [2.55, 11.02, 5.98], [12.83, 3.53, 14.36], [8.45, 13.08, 13.17], [2.09, 0.2, 11.09], [9.34, 1.25, 13.46], [3.54, 8.99, 8.97], [6.65, 4.21, 6.48], [11.86, 5.65, 8.63], [11.83, 10.8, 11.13], [9.24, 13.58, 2.63], [3.96, 13.18, 13.04], [3.92, 5.15, 0.73], [7.26, 0.06, 9.38], [14.17, 3.52, 7.33], [14.51, 5.16, 12.19], [7.18, 0.32, 4.23], [8.5, 9.65, 8.6], [14.48, 12.89, 10.76], [0.7, 11.6, 13.27], [9.79, 3.93, 5.28], [1.7, 3.83, 5.23]], "Te": [[4.09, 8.84, 0.07], [9.45, 9.36, 11.39], [12.22, 3.81, 3.75], [8.54, 10.75, 4.2], [14.03, 13.97, 7.55], [5.66, 8.71, 5.68], [6.04, 10.85, 11.11], [2.0, 7.92, 2.94], [0.04, 0.52, 14.06], [6.61, 2.06, 13.08], [10.51, 1.56, 7.0], [4.01, 3.2, 2.95], [5.48, 1.66, 6.61], [12.11, 8.42, 2.45], [2.95, 7.86, 11.46], [6.75, 5.15, 0.43], [8.98, 6.73, 3.66], [3.54, 13.51, 8.98], [8.51, 3.27, 10.46], [9.17, 6.6, 8.52], [13.72, 6.34, 5.45], [6.75, 12.27, 7.79], [9.85, 13.66, 10.0], [11.36, 12.2, 0.57], [0.54, 4.18, 1.5], [12.8, 2.27, 10.75], [10.75, 11.12, 7.59], [3.34, 3.36, 13.22], [10.68, 5.2, 0.4], [0.4, 7.46, 14.0], [6.14, 6.58, 11.42], [8.03, 9.2, 0.1], [1.26, 0.51, 3.67], [12.38, 12.29, 4.55]]}}, "density": {"method": "The volume that VASP's r²SCAN+rVV10 gave after the learned potential's quench.", "known_error": "It was about 4% under the measured density in 32 chalcogenide glasses and films.", "g_per_cm3": 5.77}, "thermal_conductivity": {"method": "Calculated by the harmonic theory of Allen and Feldman, in r²SCAN+rVV10 without spin, by our plane-wave PAW DFT code. That relaxed the cell's atoms again at its volume, to 0.003 eV/Å, and found its force constants by perturbation theory, at 300 eV and Γ. They were interpolated to 4×4×4 wavevectors. The long-ranged forces of the Born charges are left out in this cell, where the filled and empty levels at that k-point, which may be a defect's, lie within 0.5 eV, and the levels there are smeared by 0.05 eV. A mode's diffusivity sums its couplings to the others by the heat flux, and we gave that sum's delta function a Gaussian's standard deviation of 0.32 meV, which is four spacings of the lower half of the modes. The modes have Bose–Einstein statistics, and the structure is frozen at every temperature. Anharmonicity, the long free paths of sound waves, any electrons' heat and a film's interfaces are left out.", "known_error": "It usually reads low, and it failed its check on changes. For about 35 chalcogenide glasses and films at room temperature, it gave a median of about 0.75 of the measured value, and 0.6 to 1.15 for eight in ten. Most bulk selenides read about 0.7, as did Ge₂Sb₂Te₅, the best-measured film, while one laboratory's films and two Te-rich glasses mostly read high. It followed the changes among bulk Ge–Ga–Se glasses, but among like tellurides it did worse than assuming none. Other temperatures are unchecked, and many such glasses soften or crystallise below 600 K.", "at_300_k_w_per_m_k": 0.162, "along_x_y_and_z_at_300_k_w_per_m_k": [0.158, 0.157, 0.172], "by_temperature_w_per_m_k": {"100 K": 0.152, "150 K": 0.158, "200 K": 0.161, "250 K": 0.162, "300 K": 0.162, "400 K": 0.163, "500 K": 0.163, "600 K": 0.164}}, "run_times": ["r²SCAN+rVV10 relaxation, perturbation theory and Allen–Feldman sums in our DFT code (100 atoms): 949 s on 16 vCPUs (AMD EPYC)."]}